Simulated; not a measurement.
{"formula": "CoSi2", "space_group": "Fm-3m", "property": "a structure, formation energy and energy above competing phases from up to four learned potentials", "method": {"name": "a look by learned potentials, starting from the crystal as relaxed in r²SCAN", "program": "UPET 0.3.1; MACE 0.3.16; ASE 3.30", "run_in": "the learned potential PET-OMATPES", "as_run": ["Learned potentials relaxed the crystal again, with its symmetry kept, so the structure and all values here come from their relaxations and not from DFT's. They give no moments and no gap. This is PET-OMATPES's structure."], "in_general": "Up to four learned potentials, and not DFT, relax the crystal, its elements and its likeliest competing phases: PET-MAD 1.6 and PET-OMATPES, which learned r²SCAN, and PET-OMat and MACE-MPA-0, which learned PBE. The first that suits it gives the values. None has dispersion or tells magnetic orders apart. For nine in ten dense, nonmagnetic crystals, volume was within 1% of r²SCAN's, and energy above competing phases within 25 meV per atom. ASE relaxes each structure, and our own scripts compare their energies. A gas is taken as a solid, with a fixed correction to r²SCAN's gas in the potentials that learned that functional.", "caveats": ["In our tests against r²SCAN, PET-OMATPES's formation energies were typically 0.1 eV too low for each Co (with a scatter of 0.1)."]}, "notes": ["potential | learned from | space group | volume (Å³ per atom) | formation energy (eV per atom) | height above the lowest mixture (meV per atom)", "Fixed settings of the potentials' relaxations of a crystal and its competing phases, unless a run says otherwise: BFGS moves the atoms and the cell together, in steps of up to 0.15 Å, until the forces are under 0.003 eV/Å or ten energies in a row lie within 0.04 meV per atom. It stops after 300 steps, or fewer in a cell of over 20 atoms, and has then settled only if its energy moved by under 2 meV per atom in the last fifth of those steps."], "caution": "Some of these results are doubtful; see the notes after them.", "values": {"volume_in_a_learned_potential_at_its_own_relaxed_structure_in_Å³_per_atom": 12.51, "formation_energy_in_a_learned_potential_at_its_own_relaxed_structures_in_eV_per_atom": -0.411, "energy_above_competing_phases_in_a_learned_potential_at_its_own_relaxed_structures_in_meV_per_atom": -85}, "structure": {"cell": {"a": 5.315}, "sites": [["Co", "4a", 0, 0, 0], ["Si", "8c", 0.25, 0.25, 0.25]], "relaxed_in": "r²SCAN", "starting_structure": "a measured one from the Crystallography Open Database"}, "notes_on_the_results": {"notes": ["Learned potentials relaxed the crystal again, with its symmetry kept, so the structure and all values here come from their relaxations and not from DFT's. They give no moments and no gap. This is PET-OMATPES's structure.", "Relaxed CoSi₂: space group Fm-3m, 3 atoms in the primitive cell, 12.51 Å³ per atom, 5.09 g/cm³", "{\"group\": \"Fm-3m\", \"cell\": {\"a\": 5.315}, \"sites\": [[\"Co\", \"4a\", 0, 0, 0], [\"Si\", \"8c\", 0.25, 0.25, 0.25]]}", "Neighbours: Co has 8 Si at 2.30 Å [cube]. Si has 4 Co at 2.30 Å and 6 Si at 2.66 Å. The shortest Co–Co distance is 3.76 Å.", "PET-OMATPES | r²SCAN | Fm-3m | 12.51 | −0.411 | −85", "PET-OMat | PBE | Fm-3m | 12.81 | −0.444 | −35", "MACE-MPA-0 | PBE | Fm-3m | 12.97 | −0.488 | −80", "Each potential's energies are on its own scale. It relaxed the elements too, and the listed phases that were likeliest to compete: 4 compounds of other formulas. In PET-OMATPES the energy above these competing phases is −85 meV per atom, which is the height above the mixture.", "PET-MAD is left out, since it learned from calculations without spin. Given the above, the following numbers count as no result, and can be far off. PET-MAD gave a volume of 12.47 Å³ per atom, a formation energy of −0.567 eV per atom and a height of −63 meV per atom above the lowest mixture.", "In each potential, the lowest mixture is 67% CoSi (from the Materials Project, space group P2_13) and 33% elemental Si (space group Fd-3m), by atoms.", "In our tests against r²SCAN, PET-OMATPES's formation energies were typically 0.1 eV too low for each Co (with a scatter of 0.1). The two that learned PBE differ by over 40 meV per atom in a height, although their atoms are arranged alike, so at least one of them is far off here.", "Relaxing the crystal took 3 steps in PET-OMATPES (from PET-OMat's result), 3 steps in PET-OMat and 3 steps in MACE-MPA-0."]}, "run_times": {"this_calculation": ["The learned potentials MACE-MPA-0, PET-MAD, PET-OMat and PET-OMATPES, relaxation in each, 9 runs: from 15 s (2 atoms) to 50 s (28 atoms) on 4 vCPUs (AMD EPYC), summing to 3.7 min."]}}